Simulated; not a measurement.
{"series": "On α-AlF₃(01-12) with one added AlF₃ unit, a reagent hands one acac to one Al atom, and leaves with one of the surface's halogen atoms", "what_changes": "the reagent", "about": "These values are gathered from the members' own records, and the series may have further members that aren't given here. A pair of members is compared in the methods that have both. The methods disagree on it if two put it in opposite orders, each by more than any stated margin, and it's otherwise too close to tell if one is within that margin. Signs are counted likewise. A percentage is null where the mean size is within the margin. Agreement between methods doesn't show that they're right.", "quantities": [{"quantity": "the barrier from the lowest earlier minimum on the surface to the saddle, in eV", "methods_and_checks": ["A model of a step in thermal atomic layer etching. Materials and reagents are varied systematically, so this pair needn't be a known or workable etch. A star marks what is bound to the surface. Each gas is the one written molecule, though some would condense or form dimers, as those of Al and Ga do strongly. Plane-wave PAW DFT on slabs in the DFT code, with no zero-point terms. A learned potential proposed the structures, r²SCAN+rVV10 converged them, and any other method is a single point on those. This sort missed our check against the temperatures at which chlorosilanes begin to exchange Cl for F on fluoride powders, which tests only an order. Over 14 cases, the path's highest point over the free reagent in r²SCAN+rVV10 put 16 of 22 like pairs (73%) in the measured order, where the mark was 75% and chance gives 50%. No other reagent or sort of surface was tested. Si(CH₃)₄, which doesn't react, lay above SiCl₄ on 5 of the 5 fluorides that have both values, where the mark was 5 of 6. No single step's measured barrier was found. RPBE has no dispersion term, so can put a state that dispersion binds, as it does a large adsorbed molecule, far too high. The methods' agreement is therefore also counted without it. A search with twice the effort and another seed led DFT to a highest saddle or a product over 0.1 eV lower in 8 of 28 repeated cases (by up to 1.19 eV), and to another sort of outcome in 3. On bare oxides alone, it found a lower one in 4 of 7. "], "members": [{"member": "Hacac", "note": "F* + Hacac → acac* + HF. acac is acetylacetonate. H goes to a bridging F of the same Al atom. No path was converged up to one of its minima, so a higher saddle may lie there. In r²SCAN+rVV10 another proposed path, which the kept run didn't follow, has a saddle 0.7 eV lower. Its own record lists a doubt. It counts from the gas bound at another site. Its saddle is very loose, or another motion's.", "r²SCAN+rVV10": 1.88, "HSE06-D3(BJ)": 1.81, "rev-vdW-DF2": 1.63, "RPBE": 1.41, "ωB97M-V": 1.79}, {"member": "Sn(acac)₂", "note": "F* + Sn(acac)₂ → acac* + SnF(acac). acac is acetylacetonate. Sn goes to a terminal F of the same Al atom. Another pose relaxed to a reacted state, so there may be an easier way. DFT also followed a path whose top lies 0.99 eV lower. Its own record lists a doubt.", "r²SCAN+rVV10": 0.14, "HSE06-D3(BJ)": 0.18, "rev-vdW-DF2": 0.15, "RPBE": 0.33, "ωB97M-V": 0.1}, {"member": "Zn(acac)₂", "note": "F* + Zn(acac)₂ → acac* + ZnF(acac). acac is acetylacetonate. Zn goes to a terminal F of the same Al atom. In r²SCAN+rVV10 this path's own products lie 0.9 eV above the saddle. No path was converged up to one of its minima, so a higher saddle may lie there. In r²SCAN+rVV10 another proposed path, which wasn't followed, has a saddle 1.0 eV lower. Only a part of the step has a saddle."}], "agreement": {"margin": 0.03, "all methods but RPBE": {"on_each_member's_sign": {"agree": 2, "disagree": 0}, "on_each_pair's_order": {"agree": 1, "disagree": 0}}, "all methods": {"on_each_member's_sign": {"agree": 2, "disagree": 0}, "on_each_pair's_order": {"agree": 1, "disagree": 0}}, "HSE06-D3(BJ) against r²SCAN+rVV10": {"on_each_member's_sign": {"agree": 2, "disagree": 0}, "on_each_pair's_order": {"agree": 1, "disagree": 0}, "mean_difference": -0.015, "mean_absolute_difference_as_percent_of_the_mean_size": 5.4, "mean_absolute_difference_in_changes_between_members_as_percent_of_their_mean_size": 6.3}, "rev-vdW-DF2 against r²SCAN+rVV10": {"on_each_member's_sign": {"agree": 2, "disagree": 0}, "on_each_pair's_order": {"agree": 1, "disagree": 0}, "mean_difference": -0.12, "mean_absolute_difference_as_percent_of_the_mean_size": 12.9, "mean_absolute_difference_in_changes_between_members_as_percent_of_their_mean_size": 14.9}, "ωB97M-V against r²SCAN+rVV10": {"on_each_member's_sign": {"agree": 2, "disagree": 0}, "on_each_pair's_order": {"agree": 1, "disagree": 0}, "mean_difference": -0.065, "mean_absolute_difference_as_percent_of_the_mean_size": 6.4, "mean_absolute_difference_in_changes_between_members_as_percent_of_their_mean_size": 2.9}, "RPBE against r²SCAN+rVV10": {"on_each_member's_sign": {"agree": 2, "disagree": 0}, "on_each_pair's_order": {"agree": 1, "disagree": 0}, "mean_difference": -0.14, "mean_absolute_difference_as_percent_of_the_mean_size": 32.7, "mean_absolute_difference_in_changes_between_members_as_percent_of_their_mean_size": 37.9}}}, {"quantity": "the saddle's energy from the gas, in eV", "methods_and_checks": ["A model of a step in thermal atomic layer etching. Materials and reagents are varied systematically, so this pair needn't be a known or workable etch. A star marks what is bound to the surface. Each gas is the one written molecule, though some would condense or form dimers, as those of Al and Ga do strongly. Plane-wave PAW DFT on slabs in the DFT code, with no zero-point terms. A learned potential proposed the structures, r²SCAN+rVV10 converged them, and any other method is a single point on those. This sort missed our check against the temperatures at which chlorosilanes begin to exchange Cl for F on fluoride powders, which tests only an order. Over 14 cases, the path's highest point over the free reagent in r²SCAN+rVV10 put 16 of 22 like pairs (73%) in the measured order, where the mark was 75% and chance gives 50%. No other reagent or sort of surface was tested. Si(CH₃)₄, which doesn't react, lay above SiCl₄ on 5 of the 5 fluorides that have both values, where the mark was 5 of 6. No single step's measured barrier was found. RPBE has no dispersion term, so can put a state that dispersion binds, as it does a large adsorbed molecule, far too high. The methods' agreement is therefore also counted without it. A search with twice the effort and another seed led DFT to a highest saddle or a product over 0.1 eV lower in 8 of 28 repeated cases (by up to 1.19 eV), and to another sort of outcome in 3. On bare oxides alone, it found a lower one in 4 of 7. "], "members": [{"member": "Hacac", "note": "F* + Hacac → acac* + HF. acac is acetylacetonate. H goes to a bridging F of the same Al atom. No path was converged up to one of its minima, so a higher saddle may lie there. In r²SCAN+rVV10 another proposed path, which the kept run didn't follow, has a saddle 0.7 eV lower. Its own record lists a doubt. Its saddle is very loose, or another motion's.", "r²SCAN+rVV10": -0.45, "HSE06-D3(BJ)": -0.35, "rev-vdW-DF2": -0.38, "RPBE": 0.5, "ωB97M-V": -0.5}, {"member": "Sn(acac)₂", "note": "F* + Sn(acac)₂ → acac* + SnF(acac). acac is acetylacetonate. Sn goes to a terminal F of the same Al atom. Another pose relaxed to a reacted state, so there may be an easier way. DFT also followed a path whose top lies 0.99 eV lower. Its own record lists a doubt.", "r²SCAN+rVV10": -0.56, "HSE06-D3(BJ)": -0.47, "rev-vdW-DF2": -0.36, "RPBE": 0.91, "ωB97M-V": -0.58}, {"member": "Zn(acac)₂", "note": "F* + Zn(acac)₂ → acac* + ZnF(acac). acac is acetylacetonate. Zn goes to a terminal F of the same Al atom. In r²SCAN+rVV10 this path's own products lie 0.9 eV above the saddle. No path was converged up to one of its minima, so a higher saddle may lie there. In r²SCAN+rVV10 another proposed path, which wasn't followed, has a saddle 1.0 eV lower. Only a part of the step has a saddle."}], "agreement": {"margin": 0.03, "all methods but RPBE": {"on_each_member's_sign": {"agree": 2, "disagree": 0}, "on_each_pair's_order": {"agree": 0, "disagree": 0, "too_close_to_tell": 1}}, "all methods": {"on_each_member's_sign": {"agree": 0, "disagree": 2}, "on_each_pair's_order": {"agree": 0, "disagree": 1}}, "HSE06-D3(BJ) against r²SCAN+rVV10": {"on_each_member's_sign": {"agree": 2, "disagree": 0}, "on_each_pair's_order": {"agree": 1, "disagree": 0}, "mean_difference": 0.095, "mean_absolute_difference_as_percent_of_the_mean_size": 18.8, "mean_absolute_difference_in_changes_between_members_as_percent_of_their_mean_size": 9.1}, "rev-vdW-DF2 against r²SCAN+rVV10": {"on_each_member's_sign": {"agree": 2, "disagree": 0}, "on_each_pair's_order": {"agree": 0, "disagree": 0, "too_close_to_tell": 1}, "mean_difference": 0.135, "mean_absolute_difference_as_percent_of_the_mean_size": 26.7, "mean_absolute_difference_in_changes_between_members_as_percent_of_their_mean_size": 118.2}, "ωB97M-V against r²SCAN+rVV10": {"on_each_member's_sign": {"agree": 2, "disagree": 0}, "on_each_pair's_order": {"agree": 1, "disagree": 0}, "mean_difference": -0.035, "mean_absolute_difference_as_percent_of_the_mean_size": 6.9, "mean_absolute_difference_in_changes_between_members_as_percent_of_their_mean_size": 27.3}, "RPBE against r²SCAN+rVV10": {"on_each_member's_sign": {"agree": 0, "disagree": 2}, "on_each_pair's_order": {"agree": 0, "disagree": 1}, "mean_difference": 1.21, "mean_absolute_difference_as_percent_of_the_mean_size": 239.6, "mean_absolute_difference_in_changes_between_members_as_percent_of_their_mean_size": 472.7}}}, {"quantity": "the reaction energy, in eV", "methods_and_checks": ["A model of a step in thermal atomic layer etching. Materials and reagents are varied systematically, so this pair needn't be a known or workable etch. A star marks what is bound to the surface. Each gas is the one written molecule, though some would condense or form dimers, as those of Al and Ga do strongly. Plane-wave PAW DFT on slabs in the DFT code, with no zero-point terms. A learned potential proposed the structures, r²SCAN+rVV10 converged them, and any other method is a single point on those. This sort missed our check against the temperatures at which chlorosilanes begin to exchange Cl for F on fluoride powders, which tests only an order. Over 14 cases, the path's highest point over the free reagent in r²SCAN+rVV10 put 16 of 22 like pairs (73%) in the measured order, where the mark was 75% and chance gives 50%. No other reagent or sort of surface was tested. Si(CH₃)₄, which doesn't react, lay above SiCl₄ on 5 of the 5 fluorides that have both values, where the mark was 5 of 6. No single step's measured barrier was found. RPBE has no dispersion term, so can put a state that dispersion binds, as it does a large adsorbed molecule, far too high. The methods' agreement is therefore also counted without it. A search with twice the effort and another seed led DFT to a highest saddle or a product over 0.1 eV lower in 8 of 28 repeated cases (by up to 1.19 eV), and to another sort of outcome in 3. On bare oxides alone, it found a lower one in 4 of 7. "], "members": [{"member": "Hacac", "note": "F* + Hacac → acac* + HF. acac is acetylacetonate. The surface after is in the lowest form that was found with the ligand on that atom, and not the path's own. r²SCAN+rVV10 chose that product, and in RPBE the path's own is lower. Its own record lists a doubt.", "r²SCAN+rVV10": -0.8, "rev-vdW-DF2": -0.63, "RPBE": 0.52, "HSE06-D3(BJ)": -0.67, "ωB97M-V": -0.93}, {"member": "Sn(acac)₂", "note": "F* + Sn(acac)₂ → acac* + SnF(acac). acac is acetylacetonate. The surface after is in the lowest form that was found with the ligand on that atom, and not the path's own. r²SCAN+rVV10 chose that product, and in RPBE the path's own is lower. Its own record lists a doubt.", "r²SCAN+rVV10": -1.03, "rev-vdW-DF2": -0.89, "RPBE": -0.05, "HSE06-D3(BJ)": -0.9, "ωB97M-V": -1.08}, {"member": "Zn(acac)₂", "note": "F* + Zn(acac)₂ → acac* + ZnF(acac). acac is acetylacetonate. The surface after is in the lowest form that was found with the ligand on that atom, and not the path's own. r²SCAN+rVV10 chose that product, and in RPBE the path's own is lower. Its own record lists a doubt.", "r²SCAN+rVV10": -0.24, "rev-vdW-DF2": -0.22, "RPBE": 0.78, "HSE06-D3(BJ)": -0.13, "ωB97M-V": -0.35}], "agreement": {"margin": 0.03, "all methods but RPBE": {"on_each_member's_sign": {"agree": 3, "disagree": 0}, "on_each_pair's_order": {"agree": 3, "disagree": 0}}, "all methods": {"on_each_member's_sign": {"agree": 1, "disagree": 2}, "on_each_pair's_order": {"agree": 3, "disagree": 0}}, "rev-vdW-DF2 against r²SCAN+rVV10": {"on_each_member's_sign": {"agree": 3, "disagree": 0}, "on_each_pair's_order": {"agree": 3, "disagree": 0}, "mean_difference": 0.11, "mean_absolute_difference_as_percent_of_the_mean_size": 15.9, "mean_absolute_difference_in_changes_between_members_as_percent_of_their_mean_size": 19.0}, "HSE06-D3(BJ) against r²SCAN+rVV10": {"on_each_member's_sign": {"agree": 3, "disagree": 0}, "on_each_pair's_order": {"agree": 3, "disagree": 0}, "mean_difference": 0.123, "mean_absolute_difference_as_percent_of_the_mean_size": 17.9, "mean_absolute_difference_in_changes_between_members_as_percent_of_their_mean_size": 2.5}, "ωB97M-V against r²SCAN+rVV10": {"on_each_member's_sign": {"agree": 3, "disagree": 0}, "on_each_pair's_order": {"agree": 3, "disagree": 0}, "mean_difference": -0.0967, "mean_absolute_difference_as_percent_of_the_mean_size": 14.0, "mean_absolute_difference_in_changes_between_members_as_percent_of_their_mean_size": 10.1}, "RPBE against r²SCAN+rVV10": {"on_each_member's_sign": {"agree": 1, "disagree": 2}, "on_each_pair's_order": {"agree": 3, "disagree": 0}, "mean_difference": 1.11, "mean_absolute_difference_as_percent_of_the_mean_size": 160.4, "mean_absolute_difference_in_changes_between_members_as_percent_of_their_mean_size": 43.0}}}]}